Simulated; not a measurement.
{"material": "amorphous Si₆₈H₁₃N₁₂B₇ at 2.071 g/cm³", "family": "covalent amorphous films", "design": {"base": "Si", "second": "H", "second_percent": 13, "third": "B", "third_percent": 7, "fourth": "N", "fourth_percent": 12, "packing": 87}, "nominal_atomic_percent": {"B": 7.0, "H": 13.0, "N": 12.0, "Si": 68.0}, "method": "One cell of this glass, which learned potentials quenched from the melt and DFT then relaxed. One cell's values scatter about the glass's. Springs hindered gas molecules from forming while it was hot, and where there is Si they also hinder any O from bonding to C or H. The density is an input. So fast a quench leaves far more dangling bonds than a real film has, and the composition may really crystallise or unmix. VASP then calculated the cells in r²SCAN+rVV10 at one k-point, without spin. A cell counts as relaxed if no force is over 0.15 eV/Å. A learned potential proposes how the ions follow a strain or a field, and directions in which it slides are pinned. That can leave one cell's modulus a fifth too high. The moduli are Voigt's averages, an upper bound. Neighbours are counted within 0.4 Å of the sum of their covalent radii but not across four-membered rings, and their means are over the atoms other than hydrogen. The mean bond length averages each kind of bond's median, and leaves out bonds to hydrogen. The formation energy is from the elements' crystals and molecules, whose runs had their own cutoff and k-meshes, with no correction. The electrons' responses are plain r²SCAN's. The spectrum is of independent electrons on a finer mesh, with the empty bands raised by HSE06's shift. The index is at 633 nm, from ε∞ in a finite field, with that spectrum's dispersion. A defect's absorption can pull a cell's index below √ε∞.", "check_against_measurements": {"summary": "Against measurements on deposited films, at their measured densities, this method's mean error, and its root-mean-square error in a change, were: Young's modulus 15% high and 31% (9 cases, and 4 with no value); index 31% high and 76% (10 cases, and 7 with no value); dielectric constant κ 4% low and 23% (13 cases, and 1 with no value). Over amorphous materials of all sorts, they were 1% high and 2% for 50 bond lengths, and 1% high and 13% for 53 coordination numbers. The index did no better than predicting no change. No formation energy or thermal conductivity was compared.", "properties": {"Young's modulus": {"bar": "missed, with an error in a change of 31%, against a bar of 22% and 143% for predicting no change", "least_change_taken_as_resolved": "37%"}, "dielectric constant κ": {"bar": "missed, with an error in a change of 23%, against a bar of 15% and 40% for predicting no change", "least_change_taken_as_resolved": "27%"}, "mean bond length": {"bar": "missed, with an error in a change of 2.7% among films, against a bar of 2% and 22% for predicting no change", "least_change_taken_as_resolved": "4%"}, "mean coordination number": {"bar": "missed, with an error in a change of 13% (15% among films), against a bar of 10% and 69% for predicting no change", "least_change_taken_as_resolved": "17%"}}, "failed": {"refractive index": "an error in a change of 76%, against a bar of 3.5% and 18% for predicting no change"}}, "atoms_in_the_cell": {"B": 8, "H": 15, "N": 13, "Si": 76}, "density_g_per_cm3": 2.071, "youngs_modulus_gpa": 89.679, "mean_coordination": 3.763, "mean_bond_length_angstrom": 2.202, "formation_energy_ev_per_atom": 0.063, "pressure_gpa": -2.136, "bulk_modulus_gpa": 51.327, "shear_modulus_gpa": 37.094, "failures": [], "structure_from_the_learned_potential": {"cubic_cell_side_angstrom": 12.47, "positions_angstrom": {"B": [[9.425, 2.428, 6.775], [6.079, 8.479, 11.785], [3.714, 0.161, 0.189], [12.108, 10.746, 6.126], [5.753, 1.054, 6.696], [8.659, 2.764, 8.202], [3.529, 8.534, 11.795], [2.967, 6.959, 11.741]], "H": [[11.573, 11.767, 6.45], [6.017, 9.9, 4.212], [7.355, 11.001, 5.425], [5.908, 10.648, 10.385], [3.122, 8.586, 8.08], [6.452, 8.152, 6.901], [1.091, 12.282, 1.669], [5.386, 11.844, 3.886], [6.12, 2.153, 7.054], [4.55, 1.425, 10.09], [0.795, 10.756, 5.795], [2.443, 10.673, 7.974], [6.035, 7.676, 10.905], [12.331, 0.046, 8.233], [2.89, 0.66, 5.919]], "N": [[9.745, 7.198, 8.82], [4.826, 8.956, 12.304], [6.322, 8.264, 2.189], [11.327, 0.283, 2.837], [6.112, 10.851, 1.435], [4.893, 0.791, 0.8], [5.864, 0.194, 3.525], [2.74, 0.789, 11.741], [11.387, 9.533, 6.116], [3.477, 11.23, 0.399], [3.929, 9.527, 2.565], [7.367, 8.902, 12.283], [9.19, 9.581, 10.173]], "Si": [[9.845, 5.868, 1.465], [6.202, 6.525, 1.91], [0.937, 6.699, 2.356], [6.589, 8.246, 8.391], [9.735, 6.617, 10.484], [8.936, 8.739, 8.647], [2.349, 10.251, 11.914], [3.222, 3.636, 0.702], [0.136, 0.727, 9.522], [1.053, 7.074, 12.468], [8.412, 11.619, 6.291], [11.883, 5.831, 11.291], [1.148, 6.487, 6.446], [12.225, 2.249, 0.087], [1.875, 2.857, 2.55], [0.183, 4.478, 2.647], [6.545, 5.73, 9.025], [12.14, 8.159, 5.219], [8.577, 8.367, 4.738], [6.927, 3.299, 1.734], [12.01, 5.093, 7.497], [6.446, 4.976, 5.725], [2.025, 2.384, 11.625], [11.086, 3.304, 6.213], [2.841, 5.909, 10.0], [3.153, 3.077, 7.841], [9.887, 6.07, 7.467], [5.197, 2.47, 0.374], [9.935, 11.124, 10.633], [0.268, 1.0, 2.019], [9.939, 1.347, 3.179], [10.984, 10.371, 0.191], [5.804, 3.422, 3.995], [3.414, 11.604, 8.633], [4.577, 4.372, 9.329], [0.668, 4.868, 9.58], [8.735, 1.234, 5.252], [8.037, 5.028, 10.814], [5.51, 2.504, 10.471], [7.741, 5.273, 0.67], [6.349, 1.283, 4.81], [1.418, 2.702, 9.402], [11.12, 11.019, 2.491], [3.809, 0.917, 7.082], [11.496, 4.403, 0.618], [2.591, 8.829, 3.396], [5.59, 10.504, 8.937], [5.311, 8.84, 3.462], [10.163, 8.256, 1.168], [9.484, 5.311, 3.692], [10.248, 6.842, 5.224], [4.411, 6.061, 6.462], [3.42, 3.886, 3.952], [7.994, 4.582, 7.499], [9.344, 3.181, 9.983], [4.587, 10.161, 1.077], [8.203, 1.299, 1.377], [10.903, 3.455, 3.877], [9.621, 9.615, 6.521], [3.971, 5.922, 0.743], [7.468, 1.512, 9.514], [0.52, 9.281, 0.518], [2.041, 12.135, 10.539], [9.164, 9.632, 2.811], [3.153, 6.052, 2.929], [6.167, 0.069, 1.822], [8.742, 0.596, 11.448], [7.254, 9.537, 1.447], [3.966, 7.442, 4.651], [8.931, 8.572, 11.591], [6.84, 12.287, 7.903], [0.278, 9.015, 3.004], [10.845, 1.544, 10.862], [7.349, 6.292, 4.077], [2.912, 7.114, 7.966], [2.669, 4.581, 6.043]]}}, "structure_relaxed_by_dft": {"cubic_cell_side_angstrom": 12.47, "positions_angstrom": {"B": [[9.463, 2.378, 6.703], [6.083, 8.465, 11.764], [3.692, 0.149, 0.217], [12.104, 10.819, 6.069], [5.708, 1.067, 6.677], [8.697, 2.831, 8.105], [3.506, 8.486, 11.867], [2.956, 6.918, 11.749]], "H": [[11.56, 11.854, 6.335], [6.04, 9.899, 4.235], [7.276, 11.027, 5.421], [5.951, 10.738, 10.443], [3.174, 8.589, 8.111], [6.444, 8.241, 6.916], [1.115, 12.233, 1.685], [5.338, 11.848, 3.878], [6.019, 2.184, 7.068], [4.519, 1.421, 10.073], [0.793, 10.819, 5.74], [2.482, 10.632, 7.999], [6.028, 7.663, 10.886], [12.329, 12.444, 8.221], [2.793, 0.619, 6.012]], "N": [[9.788, 7.279, 8.788], [4.819, 8.931, 12.3], [6.365, 8.266, 2.166], [11.382, 0.31, 2.899], [6.14, 10.843, 1.405], [4.895, 0.774, 0.785], [5.864, 0.173, 3.518], [2.703, 0.76, 11.776], [11.384, 9.598, 6.101], [3.438, 11.213, 0.463], [3.969, 9.5, 2.578], [7.393, 8.898, 12.239], [9.275, 9.694, 10.171]], "Si": [[9.894, 5.827, 1.46], [6.249, 6.524, 1.853], [0.936, 6.626, 2.382], [6.608, 8.321, 8.41], [9.751, 6.638, 10.431], [8.961, 8.818, 8.624], [2.276, 10.238, 12.032], [3.198, 3.635, 0.686], [0.166, 0.689, 9.487], [1.036, 6.946, 0.009], [8.369, 11.638, 6.251], [11.857, 5.785, 11.247], [1.124, 6.492, 6.483], [12.178, 2.169, 0.076], [1.897, 2.843, 2.554], [0.162, 4.409, 2.617], [6.531, 5.77, 9.018], [12.143, 8.178, 5.261], [8.621, 8.382, 4.689], [6.903, 3.316, 1.72], [11.967, 5.06, 7.451], [6.457, 4.993, 5.688], [1.98, 2.367, 11.637], [11.244, 3.117, 6.219], [2.819, 5.895, 9.985], [3.115, 3.083, 7.862], [9.87, 6.087, 7.464], [5.172, 2.466, 0.347], [9.589, 11.178, 11.019], [0.315, 0.981, 2.014], [9.971, 1.359, 3.193], [11.035, 10.606, 0.26], [5.807, 3.406, 3.986], [3.413, 11.59, 8.678], [4.553, 4.388, 9.327], [0.642, 4.878, 9.521], [8.731, 1.227, 5.204], [8.059, 5.038, 10.776], [5.473, 2.515, 10.45], [7.781, 5.268, 0.636], [6.353, 1.273, 4.803], [1.396, 2.711, 9.421], [11.175, 11.059, 2.58], [3.771, 0.923, 7.114], [11.52, 4.356, 0.57], [2.649, 8.876, 3.482], [5.618, 10.571, 8.993], [5.364, 8.824, 3.468], [10.334, 8.248, 1.056], [9.545, 5.323, 3.702], [10.269, 6.844, 5.245], [4.419, 6.028, 6.466], [3.413, 3.855, 3.986], [7.969, 4.639, 7.489], [9.386, 3.177, 9.895], [4.598, 10.142, 1.082], [8.204, 1.304, 1.435], [10.909, 3.441, 3.91], [9.612, 9.67, 6.476], [3.99, 5.908, 0.78], [7.428, 1.579, 9.467], [0.299, 9.089, 0.568], [2.02, 12.082, 10.586], [9.265, 9.582, 2.722], [3.142, 6.004, 2.94], [6.164, 0.061, 1.822], [8.578, 0.756, 11.461], [7.288, 9.536, 1.404], [4.032, 7.38, 4.631], [8.964, 8.571, 11.547], [6.839, 12.338, 7.892], [0.341, 8.971, 3.071], [10.813, 1.44, 10.825], [7.394, 6.291, 4.032], [2.938, 7.123, 7.968], [2.644, 4.584, 6.055]]}}, "run_times": ["melt and quenches on learned NEPs in LAMMPS, and an anneal on PET-MAD-S 1.6, 6 runs (108 to 112 atoms): 5,377 to 7,640 s each on 4 vCPUs (AMD EPYC).", "r²SCAN+rVV10 relaxation in VASP, 6 runs (108 to 112 atoms): 650 to 1,314 s each on 16 vCPUs (AMD EPYC).", "r²SCAN response to a field in VASP, 4 runs (108 to 112 atoms): 1,835 to 3,854 s each on 16 vCPUs (AMD EPYC, Intel Xeon).", "r²SCAN+rVV10 force constants in VASP, 4 runs (108 to 112 atoms): 859 to 1,162 s each on 16 vCPUs (AMD EPYC).", "r²SCAN+rVV10 elastic constants in VASP, 6 runs (108 to 112 atoms): 1,097 to 1,935 s each on 16 vCPUs (AMD EPYC).", "HSE06 levels in VASP, 4 runs (108 to 112 atoms): 122 to 246 s each on 16 vCPUs (AMD EPYC, Intel Xeon).", "r²SCAN optical spectrum in VASP, 4 runs (108 to 112 atoms): 466 to 1,139 s each on 16 vCPUs (AMD EPYC, Intel Xeon).", "r²SCAN response to a field in VASP (again, by damped steps, as the Born charges had missed their sum rule), 2 runs (108 to 112 atoms): 3,956 to 5,017 s each on 16 vCPUs (AMD EPYC, Intel Xeon)."]}